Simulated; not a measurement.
{"formula": "MnWO4", "space_group": "P2/c", "property": "a calculation that gave no result", "of": "relaxed structure and ground state", "method": {"name": "r²SCAN", "program": "ABINIT 10.8.3", "in_general": "The crystal is relaxed with density functional theory in ABINIT, a plane-wave PAW code, using r²SCAN, a meta-GGA functional, with spin. DFT starts from a learned potential's guess (PET-MAD or PET-OMat) where that lies near the starting structure, and from the starting structure too where the guess goes far. A few collinear magnetic orders are tried wherever a moment survives, and the relaxation keeps the starting symmetry unless such an order lowers it. All this is at 0 K, for perfectly ordered crystals, without zero-point energy, spin–orbit coupling, a Hubbard U or long-range dispersion forces. ABINIT's PAW files are the JTH set, which was made with PBE. In our tests ABINIT's formation energies differed from those of another code, our DFT code, by 7 meV per atom in the median, but by 40 to 70 in some oxides, oxysalts, nitrides and fluorides."}, "notes": ["Its times may leave out other runs that it had begun."], "structure": {"relaxed_in": null, "starting_structure": "a measured one from the Crystallography Open Database", "before_relaxation": {"space_group": "P2/c", "cell": {"a": 4.828, "b": 5.761, "c": 4.997, "beta": 91.14}, "sites": [["Mn", "2e", 0, 0.1849, 0.25], ["W", "2f", 0.5, 0.68, 0.25], ["O", "4g", 0.25, 0.125, 0.608], ["O", "4g", 0.289, 0.398, 0.059]]}}, "notes_on_the_results": {"notes": ["It stopped with an error."]}, "run_times": {"this_calculation": ["ABINIT, r²SCAN single point, 24 runs (spin-polarised): from 2.6 min (12 atoms, 32 k-points, light settings) to 63 min (24 atoms, 80 k-points) on 16 vCPUs, summing to 6.6 h.", "The learned potential PET-OMat, finite-difference Hessian to precondition DFT's relaxation, 2 runs: 6 s (12 atoms) and 9 s (24 atoms) on 4 vCPUs (AMD EPYC).", "ABINIT, r²SCAN relaxation, 3 runs (spin-polarised): from 12 min (12 atoms, 36 k-points, 4 steps) to 67 min (24 atoms, 16 k-points, 3 steps) on 16 vCPUs (AMD EPYC), summing to 2.2 h.", "ABINIT, r²SCAN single point with band energies, unfinished (24 atoms, 80 k-points, spin-polarised): 50 min on 16 vCPUs (AMD EPYC).", "Together these used 155 vCPU-hours."]}}